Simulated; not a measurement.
{"formula": "In2Ti2O7", "space_group": "C2/m", "property": "doping limits", "method": {"name": "r²SCAN supercells of the charged native defects, at one k-point, corrected for their size, and set against HSE06's band edges", "program": "VASP 6.6.1, with our DFT code for the band edges and the permittivity, and pydefect 0.10.1 for the correction", "known_error": "Where two crystals' limits differed by 0.75 eV or more, the one with the lower value had reached the higher measured carrier density in 26 of 26 p-type pairs, mostly against three oxides, and 36 of 47 n-type ones, and in wide gaps the limits can be too hopeful by 0.7 eV or more."}, "notes": ["The limits are from vacancies of In, Ti and O; the vacancy of a whole Ti₂O₇ ion; interstitial In, Ti and O; the antisites O on Ti, O on In, Ti on O, Ti on In, In on O and In on Ti. Net charges are in brackets, with any spin. With its electrons paired, each is taken at its usual charges, or, if it has none, at growing charges of both signs, up to one that is too great for it, and beyond 4 only as far as its ions' full charges lead. Unpaired electrons are tried where one of those states has a level for them. A listed state needn't be the defect's stable one anywhere in the gap, and at a high charge may include carriers that the host traps beside it. No molecular ion was calculated as an interstitial. The supercell has 66 atoms, and its images lie 10.4 Å apart. There, at one mean-value k-point, away from Γ, VASP relaxed 115 defect structures with PBEsol, and then, with r²SCAN, each defect's best at each charge that it held. A relaxation stops, often at its first step in the second functional, once it is predicted to gain under 4 meV more in the first or 8 meV in the second, and that gain is counted. One that runs out of steps may have up to 50 meV left. The size correction (after Kumagai and Oba) uses a static permittivity of 10.6 to 18.1 by axis.", "A limit is the Fermi level at which the first of these native defects costs nothing, and says nothing of whether a dopant dissolves or is shallow.", "The remaining notes are on the crystal's structure and ground state.", "In a wide-gap oxide of Ti, V, Nb, Ta, Mo or W, the gap in r²SCAN is typically 0 to 15% below the measured edge of absorption, by our tests."], "caution": "Some of these results are doubtful; see the notes after them.", "values": {"host_band_gap_eV": 4.86, "p_type_limit_above_valence_band_eV": 2.13, "n_type_limit_below_conduction_band_eV": 0.1, "growth_for_these_limits": "the best for each doping", "are_only_lower_bounds": true}, "structure": {"cell": {"a": 6.493, "b": 9.064, "c": 5.208, "beta": 100.72}, "sites": [["In", "4g", 0, 0.3117, 0], ["Ti", "4i", 0.2501, 0, 0.3994], ["O", "2c", 0, 0, 0.5], ["O", "4i", 0.429, 0, 0.7271], ["O", "8j", 0.2322, 0.1699, 0.2062]], "relaxed_in": "r²SCAN", "starting_structure": "a calculated one, made by putting other elements into a structure from the Materials Project or the Crystallography Open Database and relaxing it with the learned potential PET-OMat"}, "ground_state": {"method": "r²SCAN", "program": "our DFT code", "energy_above_hull_meV_per_atom": 33, "magnetic_order": "none"}, "notes_on_the_results": {"notes": ["Aligned by the mean electrostatic potential, HSE06's valence-band top lies 0.67 eV below r²SCAN's, and its conduction-band bottom 0.39 eV above r²SCAN's, whose gap is 3.80 eV with the supercell's settings. HSE06 can make a gap this wide too narrow, and both limits too hopeful. In our tests the limits were up to 0.7 eV too hopeful in main-group oxides and nitrides, and the gaps fell shortest in salts, while those of titanates and a tantalate were about right. The chemical potentials are bounded by the crystal's competing phases, calculated in our DFT code with r²SCAN at 0 K, and by O₂ at 1000 K and 1 bar, with free energies from CODATA and the NIST-JANAF tables. Any lower form of its own formula is ignored. These energies put the crystal 33 meV per atom above its competing phases of other formulas, so it is taken as level with them, which narrows the chemical potentials' range or fixes them.", "p-type limit: 2.13 eV, counted from the valence-band top into the gap. With the Fermi level there, Ti on In (+) costs nothing. This is with chemical potentials, counted from the elements at 0 K, of −2.98 eV for In, −7.78 eV for Ti and −1.10 eV for O, in equilibrium with O₂ gas at 1000 K and 1 bar, solid In₂O₃ from the Materials Project and solid TiO₂ from the Materials Project.", "In that growth, with the Fermi level at the valence-band top, the formation energies, in the order in which the donors would pin it, are −2.13 eV for Ti on In (+), −5.51 eV for interstitial Ti (4+), −3.99 eV for interstitial In (3+), −2.53 eV for the O vacancy (2+), −6.99 eV for Ti on O (6+), −5.55 eV for In on O (5+), −6.39 eV for the Ti₂O₇ vacancy (6+), −4.69 eV for Ti on O (5+, spin 1/2), −2.70 eV for interstitial Ti (3+, spin 1/2), −3.21 eV for In on O (4+, spin 1/2), −3.63 eV for the Ti₂O₇ vacancy (5+, spin 1/2), −2.16 eV for In on O (3+), −1.64 eV for Ti on O (4+), −0.41 eV for interstitial In (2+, spin 1/2), 1.56 eV for Ti on O (3+, spin 1/2), 1.43 eV for In on O (2+, spin 1/2), 3.77 eV for O on Ti (4+, spin 2), 3.88 eV for O on Ti (3+, spin 1/2), 4.88 eV for Ti on O (2+, spin 1), 4.94 eV for O on In (2+, spin 1/2), 2.78 eV for interstitial In (+), 6.68 eV for O on Ti (2+, spin 1), 4.93 eV for In on O (+), 5.71 eV for O on In (+, spin 1), 6.49 eV for O on Ti (+, spin 1/2) and 8.33 eV for Ti on O (+, spin 1/2). Where a defect costs more at a greater charge, by these energies it never takes that charge with the Fermi level in the gap. Ti on In (+) has 6 O at 1.90 to 2.07 Å, where In had 6 O at 2.12 to 2.21 Å.", "n-type limit: 0.10 eV, counted from the conduction-band bottom into the gap. With the Fermi level there, the In vacancy (3−) costs nothing. By HSE06's edges that is too near the edge to tell whether n-type doping is hindered. This is with chemical potentials, counted from the elements at 0 K, of 0.00 eV for In, −3.81 eV for Ti and −3.08 eV for O, in equilibrium with elemental In, solid In₂O₃ from the Materials Project and solid TiO₂ from the Materials Project.", "In that growth, with the Fermi level at the conduction-band bottom, the formation energies, in the order in which the acceptors would pin it, are −0.30 eV for the In vacancy (3−), −0.17 eV for interstitial O (2−), 0.01 eV for In on Ti (−), 1.05 eV for O on In (5−), 2.01 eV for the Ti vacancy (4−), 2.50 eV for O on In (4−, spin 1/2), 3.53 eV for O on In (3−), 3.61 eV for In on O (3−), 5.13 eV for Ti on O (4−), 3.99 eV for the Ti vacancy (3−, spin 1/2), 5.91 eV for O on Ti (4−), 4.84 eV for Ti on O (3−, spin 1/2), 3.52 eV for In on O (2−, spin 1/2), 3.71 eV for the In vacancy (2−, spin 1/2), 2.05 eV for interstitial O (−, spin 1/2), 6.90 eV for O on Ti (3−, spin 1/2), 5.01 eV for Ti on O (2−, spin 1), 5.82 eV for O on In (2−, spin 1/2), 3.39 eV for In on O (−), 8.66 eV for O on Ti (2−), 5.47 eV for Ti on O (−, spin 1/2), 8.65 eV for O on In (−) and 11.07 eV for O on Ti (−, spin 1/2). Where a defect costs more at a greater charge, by these energies it never takes that charge with the Fermi level in the gap. For O on Ti (6−) there is only a rough estimate from PBEsol, by which it would pin the Fermi level later. Around the In vacancy (3−), its 6 nearest O (at first 2.12 to 2.21 Å away) move by 0.2 to 0.4 Å outwards.", "O on In (3+) is left out, since it doesn't hold that charge here, and takes electrons from the valence band or from distant atoms. In on Ti (3−) and In on Ti (2−) are left out, since each doesn't hold that charge here, and gives electrons to the conduction band or to distant atoms. Whether a defect holds a charge was tested only in PBEsol or r²SCAN, so a state that is left out might be held with the Fermi level between r²SCAN's band edge and HSE06's. The n-type limit lies beyond r²SCAN's own band edge, so such a state could pin the Fermi level sooner. A hole or an electron in a wide orbital that is made of a band's own states is taken to move with that band's edge from r²SCAN to HSE06. The formation energies above include that change, which is 0.67 eV for O on Ti (2+, spin 1) and 0.67 eV for the In vacancy (2−, spin 1/2).", "A self-trapped electron in the perfect crystal, which isn't counted here, costs nothing with the Fermi level 0.29 eV below the conduction-band bottom, so by this method it pins the Fermi level there first."]}, "run_times": {"this_property": ["Our DFT code, r²SCAN single point (11 atoms, 64 k-points): 7 s on 4 vCPUs (AMD EPYC).", "Our DFT code, HSE06 single point with band energies (11 atoms, 36 k-points, bands at 5 k-points): 35 s on 16 vCPUs (AMD EPYC).", "Our DFT code, r²SCAN single point with band energies (11 atoms, 144 k-points, bands at 4 k-points): 9 s on 4 vCPUs (AMD EPYC).", "Our DFT code, r²SCAN DFPT Γ-point phonons, permittivity and Born charges with their ground state (11 atoms, 64 k-points, further k-points of its own for the field's response): 20 s on 16 vCPUs (AMD EPYC).", "pydefect, finite-size charge corrections, 171 runs: 2 to 4 s each on 4 vCPUs (AMD EPYC), summing to 6.5 min.", "Its runs, timed or not, include those on the perfect crystal, and any on an element, but not those behind its hull of competing phases."]}}